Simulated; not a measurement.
{"formula": "BiCu2O4", "space_group": "I4_1/a", "property": "surface energy and band edges", "of": {"face": "(2 1 1)", "terminations": ["BiO, with O at 0.09 Å beneath it as cut", "O, with Cu at 0.58 Å beneath it as cut"]}, "method": {"name": "r²SCAN on a slab, with HSE06 for the band edges that are marked so", "program": "dft", "known_error": "Magnets with a gap are untested, and on ten faces of other crystals ionisation energies were on average 0.8 eV too low in r²SCAN and 0.4 eV off in HSE06, and up to 1.7 and 1.1 too low."}, "notes": ["Those differ slightly, which adds to the error of any difference between the runs, and can by itself fail a check.", "The slab was started in the crystal's magnetic order, and no other was tried at the face.", "The band edges given are the crystal's own.", "The surface stress is rough: in our test on one face of a metal, it went from 0.8 to 1.9 N/m with the mesh and the thickness.", "The moments are sizes, for each element's outermost atoms, however deep those lie. Each is within a sphere whose radius is about 0.4 of its atom's shortest bond, so a change in that bond at the face changes the value by that alone.", "The cut breaks 12.2 Bi–O (2.45 to 2.48 Å) and 6.1 Cu–O (1.84 to 1.94 Å) bonds per nm², for the two new faces together.", "The slab's two sides differ, so its energy and stress are their means, and any pair of numbers is in the order of the terminations.", "The slab's atoms weren't shaken in DFT, so any distortion that orders the orbitals at the face may have been missed. In our tests with a U on six faces whose ions have a choice of orbitals, shaking lowered two surface energies, by 12 and 23%.", "The slab is bare and stoichiometric. A learned potential (PET-OMat) chose its cut and starting positions, from which r²SCAN relaxed it, with its middle held. A reconstruction may have been missed.", "The remaining notes are on the crystal's structure and ground state.", "r²SCAN can choose the wrong magnetic order, or give one to a crystal that really has none."], "caution": "Some of these results are doubtful; see the notes after them.", "structure": {"origin_choice": 2, "cell": {"a": 5.781, "c": 9.705}, "sites": [["Bi", "4a", 0, 0.25, 0.125], ["Cu", "8d", 0, 0, 0.5], ["O", "16f", 0.1434, 0.0293, 0.3254]], "relaxed_in": "r²SCAN", "starting_structure": "a calculated one, made by putting other elements into a structure from the Materials Project or the Crystallography Open Database and relaxing it with the learned potential PET-OMat", "slab": {"atoms": 112, "thickness_A": 19.7, "surface_cell": {"a": 6.38, "b": 10.45, "gamma": 99.5}}}, "values": {"mean_surface_energy_J_per_m2": 0.83, "ionisation_energy_eV": [4.83, 5.73], "electron_affinity_eV": [4.55, 5.45], "ionisation_energy_hse06_eV": [5.92, 6.51], "electron_affinity_hse06_eV": [4.43, 5.03], "work_function_eV": [4.73, 5.63], "mean_tensile_surface_stress_averaged_over_directions_N_per_m": 1.3, "outer_atoms_move_out_from_slab_middle_A": [{"O": 0.03, "Bi": -0.13}, {"O": -0.17}], "moment_within_spheres_of_topmost_atoms_μB": [{"Cu": 0.45}, {"Cu": 0.48}], "their_moment_within_spheres_in_the_crystal_μB": [{"Cu": {"least": 0.01, "greatest": 0.55}}, {"Cu": 0.01}]}, "ground_state": {"method": "r²SCAN", "program": "dft", "energy_above_hull_meV_per_atom": 0, "magnetic_order": "antiferromagnetic"}, "notes_on_the_results": {"notes": ["Relaxing forms new Cu–O bonds of 1.77 Å in place of severed ones.", "The slab has no gap. That may be because its faces have states of their own or charge passes between them, but also because its d or f electrons have filled other orbitals than in the crystal, so all its values are doubtful.", "HSE06 was run on a mesh that is coarse for a slab with no gap, so its band edges are less sure.", "The surface stress isn't converged with thickness: a thinner slab gives 0.9 N/m.", "The values leave out spin–orbit coupling, which takes the crystal's gap from 0.28 to 0.26 eV, and can move both band edges.", "Another cut of this face gives 0.83 J/m², as the mean of its two sides.", "The remaining notes are on the crystal's structure and ground state.", "In its magnetic order, a distortion strains the crystal by up to 1.6% and shifts atoms by up to 0.05 Å, which is averaged out in the structure that is given.", "Without a U, the gap in r²SCAN of a compound with moments on an open d shell can be several times too narrow."]}, "run_times": {"this_property": ["The learned potential PET-OMat, first guess at the structure, which DFT may not use (14 atoms): 9 s on 4 vCPUs (AMD EPYC).", "The learned potential PET-OMat, screening and relaxations of candidate slabs, 3 runs (at most 96 atoms): from 95 s (1 face) to 3.7 min (12 faces) on 16 vCPUs, summing to 7.2 min.", "r²SCAN single point, 23 runs (spin-polarised): from 16 s (14 atoms, 175 k-points) to 16 min (140 atoms, 15 k-points, cell with vacuum) on 16 vCPUs (AMD EPYC), summing to 73 min.", "r²SCAN single point, 9 runs (spin-polarised, cell with vacuum): from 5.1 min (70 atoms, 54 k-points) to 49 min (140 atoms, 54 k-points) on 32 vCPUs, summing to 2.1 h.", "r²SCAN relaxation in a fixed cell, 14 runs (spin-polarised, cell with vacuum): from 1.7 min (42 atoms, 16 k-points, 6 steps) to 21 min (112 atoms, 24 k-points, 7 steps) on 16 vCPUs (AMD EPYC), summing to 1.7 h.", "HSE06 single point with band energies (14 atoms, 48 k-points, bands at 5 k-points, spin-polarised): 47 s on 16 vCPUs (AMD EPYC).", "r²SCAN single point with band energies (14 atoms, 48 k-points, bands at 1 k-point, spin-polarised): 17 s on 4 vCPUs (AMD EPYC).", "r²SCAN single point with band energies, 3 runs (spin-polarised): from 12 s (14 atoms, 5×5×5 k-mesh, bands at 1 k-point) to 16 min (140 atoms, 15 k-points, bands at 17 k-points, cell with vacuum) on 16 vCPUs (AMD EPYC), summing to 22 min.", "HSE06 single point, 2 runs (70 atoms, 8 k-points, spin-polarised, cell with vacuum): 2.2 to 4.8 h each on 32 vCPUs (AMD EPYC).", "HSE06 single point (42 atoms, 9 k-points, spin-polarised, cell with vacuum): 40 min on 16 vCPUs (AMD EPYC).", "r²SCAN single point, 3 runs (spin-polarised, cell with vacuum): from 3.4 min (42 atoms, 25 k-points) to 51 min (112 atoms, 15 k-points) on 16 vCPUs (AMD EPYC), summing to 58 min.", "r²SCAN single point, 2 runs (spin-polarised, cell with vacuum): 22 min (70 atoms, 54 k-points) and 22 min (140 atoms, 12 k-points) on 32 vCPUs (AMD EPYC).", "HSE06 single point, with its SCF unconverged (70 atoms, 8 k-points, spin-polarised, cell with vacuum): 17 min on 32 vCPUs (AMD EPYC).", "r²SCAN relaxation in a fixed cell (140 atoms, 12 k-points, spin-polarised, cell with vacuum, 8 steps): 7.9 h on 16 vCPUs (AMD EPYC).", "HSE06 single point, unfinished, 2 runs (84 atoms, spin-polarised, cell with vacuum): 5.0 h (6 k-points) and 5.0 h (4 k-points) on 32 vCPUs (AMD EPYC).", "HSE06 single point, unfinished (42 atoms, 16 k-points, spin-polarised, cell with vacuum): 5.0 h on 16 vCPUs (AMD EPYC).", "r²SCAN single point with band energies (140 atoms, 12 k-points, bands at 17 k-points, spin-polarised, cell with vacuum): 53 min on 32 vCPUs (AMD EPYC).", "Together these used 959 vCPU-hours.", "These runs were for 6 cuts of its faces together."]}}